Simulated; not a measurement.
{"formula": "Ir3CuGa4", "space_group": "I4/mmm", "property": "Mössbauer parameters", "of": {"nucleus": "193Ir"}, "method": {"name": "r²SCAN", "program": "dft", "known_error": "These runs use's own PAW data, which differ from the ground state's."}, "notes": ["Spin–orbit coupling is left out, which can move the gradients at and beside Ir. In our tests it moved some heavy elements' by next to nothing, and Bi's in Bi₂Se₃ by over half."], "values": {"sites": {"Ir1": {"isomer_shift_mm_per_s": -0.85, "quadrupole_splitting_mm_per_s": -0.93, "Vzz_1e21_V_per_m2": -6.04, "asymmetry": 0, "Vzz_axis": "along c"}, "Ir2": {"isomer_shift_mm_per_s": -0.84, "quadrupole_splitting_mm_per_s": 1.57, "Vzz_1e21_V_per_m2": 10.2, "asymmetry": 0, "Vzz_axis": "along c"}}, "mean_isomer_shift_mm_per_s": -0.85}, "structure": {"cell": {"a": 4.064, "c": 13.402}, "sites": [["Ir", "2a", 0, 0, 0], ["Ir", "4e", 0, 0, 0.2408], ["Cu", "2b", 0, 0, 0.5], ["Ga", "8g", 0, 0.5, 0.126]], "relaxed_in": "r²SCAN", "starting_structure": "a calculated one from the Alexandria database"}, "ground_state": {"method": "r²SCAN", "program": "dft", "energy_above_hull_meV_per_atom": 91, "magnetic_order": "none"}, "notes_on_the_results": {"notes": ["The parameters are for atoms at rest. Velocities are for the γ ray of 73 keV. The splitting has the sign of eQVzz, for the ground level's tabulated quadrupole moment Q of +751 mb (Stone, IAEA, INDC(NDS)-0833, 2021). A site's number counts its element's sites in the structure's order.", "By Löwdin's projections in the DFT code, Ir1's d orbitals hold 8.21 electrons, and dxy + dx²−y² − (dxz + dyz)/2 − dz² is 0.00, with z along the axis of Vzz; Ir2's d orbitals hold 8.13 electrons, and dxy + dx²−y² − (dxz + dyz)/2 − dz² is −0.12, with z along the axis of Vzz. These counts move charge from anions to cations, so they compare only between sites with like neighbours, and to about 0.03 electron. A positive imbalance makes Vzz more positive, but uneven p orbitals, which aren't counted, often outweigh it.", "The isomer shift is against Ir metal, from the density at the nucleus by a straight line that is fitted to the measured shifts of 7 sites. So few sites make the known error itself unsure, and five of them are complex ions, which we calculated in salts of our own choice."]}, "run_times": {"this_property": ["r²SCAN single point with electric field gradients (8 atoms, 3,888 k-points): 46 s on 4 vCPUs (Intel Xeon).", "r²SCAN single point with electric field gradients on a coarser k-mesh as a check (8 atoms, 1,728 k-points): 29 s on 4 vCPUs (Intel Xeon).", "r²SCAN single point (8 atoms, 800 k-points): 21 s on 4 vCPUs (AMD EPYC).", "Together these used 6.4 vCPU-minutes."]}}